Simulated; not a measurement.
{"formula": "KTl2Sn2Br7", "space_group": "Imm2", "property": "electric field gradients and quadrupole couplings", "method": {"name": "r²SCAN+rVV10", "program": "dft", "known_error": "In our tests on 74 crystals, 83 quadrupole couplings of various elements lay typically 10% from the measured ones, and within 25% four times in five, though small ones can be far off."}, "notes": ["The gradients are for atoms at rest. Vzz is the tensor's principal value of largest size. A coupling is the size of eQVzz/h, for the isotope's tabulated quadrupole moment Q (Stone, IAEA, INDC(NDS)-0833, 2021). A site's number counts its element's sites in the structure's order.", "Spin–orbit coupling is left out, which can move the gradients at and beside Tl and Sn. In our tests it moved some heavy elements' by next to nothing, and Bi's in Bi₂Se₃ by over half.", "We haven't compared a gradient at Tl with measurement, so the known error doesn't cover it.", "The remaining notes are on the crystal's structure and ground state.", "Without spin–orbit coupling, the gap in r²SCAN+rVV10 of a halide of Tl or Pb is typically about 10% too narrow.", "With spin–orbit coupling a gap in r²SCAN+rVV10 is usually too narrow, so it needn't be nearer the real one than the gap without."], "caution": "Some of these results are doubtful; see the notes after them.", "structure": {"cell": {"a": 5.756, "b": 24.38, "c": 6.418}, "sites": [["K", "2a", 0, 0, 0], ["Tl", "4d", 0, 0.2906, 0.512], ["Sn", "4d", 0, 0.387, 0.909], ["Br", "2b", 0, 0.5, 0.7916], ["Br", "4d", 0, 0.1135, 0.3517], ["Br", "4d", 0, 0.2662, 1.034], ["Br", "4d", 0, 0.4163, 0.3101]], "relaxed_in": "r²SCAN+rVV10", "starting_structure": "a calculated one from the Alexandria database"}, "values": {"sites": {"K": {"Vzz_1e21_V_per_m2": -0.67, "asymmetry": 0.14, "isotope": "39K", "quadrupole_coupling_size_MHz": 0.977, "highest_NQR_line_MHz": 0.49}, "Tl": {"Vzz_1e21_V_per_m2": -5.67, "asymmetry": 0.9}, "Sn": {"Vzz_1e21_V_per_m2": -8.26, "asymmetry": 0.63}, "Br1": {"Vzz_1e21_V_per_m2": 24.6, "asymmetry": 0.03, "Vzz_axis": "along b", "isotope": "79Br", "quadrupole_coupling_size_MHz": 184, "highest_NQR_line_MHz": 92.0}, "Br2": {"Vzz_1e21_V_per_m2": 23.2, "asymmetry": 0.15, "Vzz_axis": "along a (towards a neighbouring Sn)", "isotope": "79Br", "quadrupole_coupling_size_MHz": 174, "highest_NQR_line_MHz": 87.1}, "Br3": {"Vzz_1e21_V_per_m2": 3.39, "asymmetry": 0.03, "Vzz_axis": "towards a neighbouring Sn", "isotope": "79Br", "quadrupole_coupling_size_MHz": 25.3, "highest_NQR_line_MHz": 12.7}, "Br4": {"Vzz_1e21_V_per_m2": 25.5, "asymmetry": 0.01, "Vzz_axis": "towards a neighbouring Sn", "isotope": "79Br", "quadrupole_coupling_size_MHz": 190, "highest_NQR_line_MHz": 95.1}}}, "ground_state": {"method": "r²SCAN+rVV10", "program": "dft", "energy_above_hull_meV_per_atom": 81, "magnetic_order": "none"}, "notes_on_the_results": {"notes": ["By Löwdin's projections, Br1's p orbital along the axis of Vzz holds 1.63 electrons, and the two across it 1.92 each on average; Br2's p orbital along the axis of Vzz holds 1.63 electrons, and the two across it 1.92 each on average; Br4's p orbital along the axis of Vzz holds 1.62 electrons, and the two across it 1.90 each on average. These counts move charge from anions to cations, so they compare only between sites with like neighbours, and to about 0.03 electron. In our tests such counts followed large changes of a gradient, but not always those of about 10%.", "Where the asymmetry is near 1, Vzz's sign and axis say little."]}, "run_times": {"this_property": ["r²SCAN+rVV10 single point with electric field gradients (12 atoms, 100 k-points): 88 s on 4 vCPUs (Intel Xeon).", "r²SCAN+rVV10 single point (12 atoms, 100 k-points): 1.8 min on 4 vCPUs (Intel Xeon).", "Together these used 13 vCPU-minutes."]}}